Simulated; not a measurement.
{"title": "H₂O₂ breaking the Si–Si back bond of (*Si)₂(*SiH)SiH, on Si(100)-(2×1), with one H on each dimer atom", "sort": "cleavage of a back bond", "process": "chemical etching, by neutral molecules or atoms in a vacuum, with no ions, light or solvent", "equation": "(*Si)₂(*SiH)SiH + H₂O₂(g) → (*Si)(*SiH)SiH(OH) + *Si(OH)", "notation": "A star marks an atom that is bound to the rest of the solid, a dot a dangling bond, and (g) one molecule or atom in the gas.", "surface": "Si(100)-(2×1), with one H on each dimer atom.", "molecules": ["H₂O₂, hydrogen peroxide"], "series": [{"series": "A molecule breaks one of a surface atom's bonds (the proton's relay: none; the surface: Si(100)-(2×1), with one H on each dimer atom; the site: 1; the bond: to *Si (a back bond); the atom's end groups: H; the atom's bonds to the solid: 3)", "what_changes": "the etchant", "here": "H₂O₂"}, {"series": "A molecule breaks one of a surface atom's bonds (the etchant: H₂O₂; the proton's relay: none; the surface: Si(100)-(2×1), with one H on each dimer atom; the site: 1; the atom's end groups: H; the atom's bonds to the solid: 3; the kind of bond: one to the solid)", "what_changes": "the bond", "here": "to *Si (a back bond)"}, {"series": "A molecule breaks one of a surface atom's bonds (the etchant: H₂O₂; the proton's relay: none; the surface: Si(100)-(2×1), with one H on each dimer atom; the site: 1; the bond: to *Si (a back bond); the atom's bonds to the solid: 3)", "what_changes": "the atom's end groups", "here": "H"}, {"series": "A molecule breaks one of a surface atom's bonds (the etchant: H₂O₂; the proton's relay: none; the surface: Si(100)-(2×1), with one H on each dimer atom; the site: 1; the bond: to *Si (a back bond); the atom's end groups: H; the atom's bonds to the solid: 3)", "what_changes": "the reacting element", "here": "Si"}, {"series": "A molecule breaks one of a surface atom's bonds (the etchant: H₂O₂; the proton's relay: none; the surface: Si(100)-(2×1), with one H on each dimer atom; the site: 1; the atom's end groups: H; the atom's bonds to the solid: 3; the kind of bond: one to the solid)", "what_changes": "the atom's replaced neighbours, and where an atom has unlike bonds the one that breaks", "here": "none, bond to *Si (a back bond)"}, {"series": "A molecule breaks one of a surface atom's bonds (the etchant: H₂O₂; the proton's relay: none; the surface: Si(100)-(2×1), with one H on each dimer atom; the site: 1; the bond: to *Si (a back bond); the atom's end groups: H; the atom's bonds to the solid: 3)", "what_changes": "the O atoms in its back bonds", "here": "0"}, {"series": "A molecule breaks one of a surface atom's bonds (the etchant: H₂O₂; the proton's relay: none; the surface: Si(100)-(2×1), with one H on each dimer atom; the site: 1; the bond: to *Si (a back bond); the atom's end groups: H; the atom's bonds to the solid: 3)", "what_changes": "the dopant", "here": "none"}, {"series": "A molecule breaks one of a surface atom's bonds (the etchant: H₂O₂; the proton's relay: none; the surface: Si(100)-(2×1), with one H on each dimer atom; the site: 1; the bond: to *Si (a back bond); the atom's end groups: H; the atom's bonds to the solid: 3)", "what_changes": "the strain, in %", "here": "0"}, {"series": "A molecule breaks one of a surface atom's bonds (the etchant: H₂O₂; the proton's relay: none; the atom's end groups: H; the atom's bonds to the solid: 3; the kind of bond: one to the solid)", "what_changes": "the surface and its site, and where an atom has unlike bonds the one that breaks", "here": "Si(100)-(2×1), with one H on each dimer atom; site 1; (*Si)₂(*SiH)SiH; bond to *Si (a back bond)"}], "method": {"slab": "The slab was cut from the bulk crystal, with 7 atomic layers and an H-capped back. The lowest 2 layers and their H are held. For this record DFT relaxed all but the 32 held atoms of the slab's 80 (Si₅₆H₂₄), in a periodic cell of 10.87 by 10.87 Å at 90° (1.18 nm²) that is 25 Å high.", "dft": "Plane-wave PAW DFT, with a cutoff of 540 eV (around which the plane waves fade out), a 2×2 mesh of k-points shifted from Γ by 0.5 and 0.5 of a step, Gaussian smearing of 0.01 eV and a dipole correction. Each gas is one molecule in a box, at the same cutoff. Structures were converged on r²SCAN+rVV10's own forces, to 0.03 eV/Å unless a doubt says otherwise, by our optimiser, in which a learned potential only chooses the next point. Each energy is then a single point with a search for lower electronic states, magnetic ones included. The values in HSE06-D3(BJ), rev-vdW-DF2, RPBE and ωB97M-V are such single points on r²SCAN+rVV10's structures, and not those methods' own minima or saddles. RPBE has no dispersion term, so can put a state that dispersion binds, as it does a large adsorbed molecule, far too high.", "search": "Paths were searched with the potential PET-MAD (PET-MAD-S 1.6, learned from r²SCAN without spin), with D3(BJ) added. From 2 choices of reacting atoms it relaxed 112 poses with the bonds half made, tried to climb from 16 of them to saddles, and drove the bonds from 26 other starts, and found 1 path. One of the lowest paths was then tried in DFT. A path, or another reaction altogether, may exist. Beside those counts, a second search from 40 new starts, with another learned potential, offered DFT no further path. Paths that begin after some other reaction were refused. That was so for 1 of the first search's tries, so another reaction may come first. Products with no other broken bond were also sought from every side of the bond. In a further try DFT led the etchant to the bond along 1 open line, which PET-MAD had helped to choose. On a line, one of the etchant's atoms was held near points 0.2 Å apart while the rest relaxed roughly, and was then let go. Saddles were sought freely from the humps of any line that ended as asked. Of 1 start, none gave the step's new bonds with no other change, and 1 took the etchant to another atom or bond.", "zero_point_terms": "They are harmonic, from the vibrations of 14 atoms at and around the reacting bonds, with all the others held.", "warnings": "The optimiser's points go through the program's interface for dynamics, which can warn of a trajectory's energy whenever the search jumps to an unrelated structure. A real change of electronic state at a given structure shows against its single point, and is then listed as a doubt."}, "known_errors": ["Where 17 saddles from the same search were set against experiments, mostly for small molecules on silicon and metals, r²SCAN+rVV10's energy from the gas was off by 0.38 eV on average (70% of their mean size), and too low in 16. Against seven measured activation energies of eliminations from silanes, halodisilanes and germanes in the gas, r²SCAN+rVV10 with zero-point terms was off by 0.18 eV on average (8%), and missed our mark on the changes between like reactions (0.28 eV off, or about 100% of their mean size). On those molecules ωB97M-V (7%) and CCSD(T) (5%) met our marks. The highest step of one atom's removal didn't predict the measured activation energies of eight whole etches of Si and SiO₂, and missed our mark. Three of those, all by halogens or their atoms, had a stage for which no path to a stable product was found, and the other five were off by 0.8 eV on average (about 80%).", "In a random 44 steps with a whole barrier, a harder search from another seed moved that by a mean 0.04 eV (3%), and lowered no highest saddle by over 0.05 eV, but in two it found only a barrier 0.3 or 0.5 eV (5 or 48%) higher. Of eight with a partial or stray path, it lowered one by 1.05 eV (75% of those barriers' mean). Of 11 with no barrier, it gave a saddle in one. ", "Energies are electronic ones, extrapolated to no smearing, with no zero-point, thermal or entropy terms and no spin–orbit coupling. They hold for this slab and coverage, and the slab's size wasn't varied for this case."], "doubts": ["In this step both of the molecule's halves form new bonds. A step in which one atom is taken and the rest escapes as a radical wasn't searched, and may be easier.", "This is the flat monohydride, whereas a wafer that was last cleaned in HF is rougher and richer in H."], "reacting_bonds": {"mechanism_searched": "The reacting Si atom gains OH, and the Si atom from which it parts gains OH.", "where_the_product's_search_began": "directly", "bonds_to_form": ["Si49–O81", "Si48–O82"], "bonds_to_break": ["O81–O82", "Si49–Si48"]}, "outcome": "No path for this step was found, so the barrier is unknown. The search ended thus: “It reacted in another way first.” The product is the lowest that a separate search with the potential found, relaxed by DFT.", "values": [{"quantity": "barrier", "definition": "No path was found.", "eV": null}, {"quantity": "adsorption energy", "definition": "The energy of the adsorbed complex less that of the reactants apart. It's negative where the gas binds, before it reacts. Only places near the reacting sites were searched.", "eV": {"r²SCAN+rVV10": -0.3, "HSE06-D3(BJ)": -0.27, "rev-vdW-DF2": -0.27, "RPBE": 0.14, "ωB97M-V": -0.3}, "agreement": "The slab's 4 methods with dispersion agree on the sign, and span 0.03 eV, or 10% of r²SCAN+rVV10's value. RPBE, without dispersion, has the opposite sign to r²SCAN+rVV10.", "zero_point_term_to_add_eV": {"r²SCAN+rVV10": 0.03}}, {"quantity": "reaction energy", "definition": "The energy of the surface after the step less that of the reactants apart. It's negative where the step releases energy.", "eV": {"r²SCAN+rVV10": -4.17, "HSE06-D3(BJ)": -4.0, "rev-vdW-DF2": -3.87, "RPBE": -3.15, "ωB97M-V": -4.27}, "agreement": "The slab's 4 methods with dispersion agree on the sign, and span 0.40 eV, or 10% of r²SCAN+rVV10's value. RPBE, without dispersion, has the same sign as r²SCAN+rVV10.", "zero_point_term_to_add_eV": {"r²SCAN+rVV10": 0.07}}], "states": {"about": "All of these are r²SCAN+rVV10's, unless a key names another method. An atom's number is its place in the cell, and a bonded neighbour is any atom within about 1.3 times the sum of the covalent radii, which at a saddle can be a mere contact. Energies count from the surface before the step, with any arriving gas far away. Stiff vibrations are the harmonic ones above 1300 cm⁻¹, of the atoms around the reacting bonds alone. Bader's charges are left out where their basins were doubtful, and on a slab with covalent bonds between like atoms, where their signs can mislead. Löwdin's are on another scale, and are too positive by the electrons that their orbitals miss, as their mean shows. A slab's gap and edges are those of the whole thin slab at its k-points, surface states and underside included, so they aren't the material's own. Those points omit Γ, so they can overstate even the slab's gap, and serve only to compare states. Where a molecule has no bound empty level, its LUMO is a state of its box. The dipole is the whole cell's, and is positive where its positive end is on top.", "in_order": [{"state": "the surface before the step", "is": "a minimum", "lengths_Å": {"Si49–Si48": 2.36}, "stiff_vibrations_per_cm": [2154, 2157, 2162], "bonded_neighbours_Å": {"Si48": "Si36 2.35, Si49 2.36, Si56 2.36, Si33 2.38", "Si49": "H73 1.49, Si41 2.36, Si48 2.36, Si52 2.41"}, "loewdin_charges_e": {"Si48": 0.02, "Si49": 0.15, "mean of all atoms": 0.04}, "gap_eV": {"r²SCAN+rVV10": 1.69, "HSE06-D3(BJ)": 2.12}, "band_edges_from_the_vacuum_eV": {"r²SCAN+rVV10": {"highest_filled": -5.24, "lowest_empty": -3.56}, "HSE06-D3(BJ)": {"highest_filled": -5.49, "lowest_empty": -3.37}}, "dipole_e_Å": 0.04}, {"state": "the arriving gas", "is": "a molecule of H₂O₂", "lengths_Å": {"O81–O82": 1.45}, "stiff_vibrations_per_cm": [1335, 1441, 3755, 3759], "bonded_neighbours_Å": {"O81": "H83 0.97, O82 1.45", "O82": "H84 0.97, O81 1.45"}, "loewdin_charges_e": {"O81": -0.36, "O82": -0.36, "mean of all atoms": 0.04}, "homo_lumo_gap_eV": {"r²SCAN+rVV10": 5.96, "HSE06-D3(BJ)": 7.36}}, {"state": "the adsorbed complex", "is": "a minimum off the path, the lowest that was found with the gas whole, which may lie at another site", "energy_eV": -0.3, "lengths_Å": {"O81–O82": 1.45, "H84–H73": 1.8, "H83–H78": 1.95}, "stiff_vibrations_per_cm": [1358, 1424, 2113, 2157, 2159, 3637, 3659], "bonded_neighbours_Å": {"H73": "Si49 1.50", "H78": "Si54 1.50", "O81": "H83 0.97, O82 1.45", "O82": "H84 0.97, O81 1.45", "H83": "O81 0.97", "H84": "O82 0.97"}, "loewdin_charges_e": {"H73": -0.09, "H78": -0.07, "O81": -0.35, "O82": -0.34, "H83": 0.42, "H84": 0.42, "mean of all atoms": 0.04}, "gap_eV": {"r²SCAN+rVV10": 1.68, "HSE06-D3(BJ)": 2.11}, "dipole_e_Å": -0.03}, {"state": "the surface after the step", "is": "a minimum", "energy_eV": -4.17, "lengths_Å": {"Si49–O81": 1.68, "Si48–O82": 1.71, "O81–O82": 2.36, "Si49–Si48": 3.57}, "stiff_vibrations_per_cm": [1923, 2138, 2141, 3711, 3864], "bonded_neighbours_Å": {"Si48": "O82 1.71, Si56 2.33, Si36 2.35, Si33 2.36", "Si49": "H73 1.53, O81 1.68, O82 2.11, Si52 2.38, Si41 2.39", "O81": "H83 0.96, Si49 1.68", "O82": "H84 0.97, Si48 1.71, Si49 2.11"}, "loewdin_charges_e": {"Si48": 0.53, "Si49": 0.79, "O81": -0.77, "O82": -0.7, "mean of all atoms": 0.04}, "gap_eV": {"r²SCAN+rVV10": 1.86, "HSE06-D3(BJ)": 2.29}, "band_edges_from_the_vacuum_eV": {"r²SCAN+rVV10": {"highest_filled": -5.06, "lowest_empty": -3.21}, "HSE06-D3(BJ)": {"highest_filled": -5.32, "lowest_empty": -3.03}}, "dipole_e_Å": 0.17, "other_bonds_since_the_reactants": "Si49–O82 formed"}]}, "structures": {"about": "Positions in Å of the reacting groups and the atoms that hold them, with the vacuum along +z. The minima and saddles are r²SCAN+rVV10's. The slab is periodic in its plane, so two bonded atoms may be printed a cell apart.", "the surface before the step": "Si33 0.00 5.44 12.49; Si36 2.72 2.72 12.23; Si41 4.15 6.72 13.72; Si48 1.44 4.00 13.72; Si49 3.23 4.93 14.94; Si52 4.93 3.23 14.94; Si56 0.51 2.21 14.94; H73 2.85 5.31 16.34", "the surface after the step": "Si33 -0.06 5.43 12.41; Si36 2.75 2.76 12.27; Si41 4.23 6.73 13.82; Si48 1.25 3.92 13.65; Si49 3.97 5.17 15.61; Si52 5.04 3.12 15.03; Si56 0.43 2.12 14.90; H73 5.26 5.57 16.32; O81 2.97 5.37 16.95; O82 2.02 4.84 14.87; H83 3.47 5.64 17.73; H84 1.51 4.96 15.68"}, "run_times": ["search for the step's paths with the learned potential PET-MAD and D3(BJ), 2 runs (84 atoms): 2,068 to 4,653 s each on 16 vCPUs (AMD EPYC, Intel Xeon).", "starts for a second search with the learned potential PET-MAD and D3(BJ), 2 runs (84 atoms): 314 to 321 s each on 8 vCPUs (AMD EPYC).", "searches for saddles and their ends with a learned potential, and not DFT, 2 runs (84 atoms): 40 to 216 s each on one shared H100.", "r²SCAN+rVV10 relaxation, with the learned potential PET-MAD choosing the steps, 13 runs (80 to 84 atoms): 29 to 215 s each on 16 vCPUs (AMD EPYC, Intel Xeon).", "r²SCAN+rVV10 single point, with a search for lower electronic states, 16 runs (80 to 84 atoms): 53 to 161 s each on 16 vCPUs (AMD EPYC, Intel Xeon).", "r²SCAN+rVV10 relaxation of a molecule in the DFT code, with the learned potential PET-MAD choosing the steps (4 atoms): 34 s on 8 vCPUs (Intel Xeon).", "r²SCAN+rVV10 single point of a molecule in the DFT code, with a search for lower electronic states (4 atoms): 22 s on 8 vCPUs (AMD EPYC).", "r²SCAN+rVV10 search for saddles and their ends in the DFT code, with the learned potential PET-MAD choosing the steps, 2 runs (84 atoms): 996 to 1,302 s each on 16 vCPUs (AMD EPYC, Intel Xeon).", "search for the lowest product with the learned potential PET-MAD and D3(BJ) (84 atoms): 229 s on 16 vCPUs (Intel Xeon).", "rev-vdW-DF2 single point of a molecule in the DFT code, with a search for lower electronic states (4 atoms): 14 s on 8 vCPUs (AMD EPYC).", "RPBE single point of a molecule in the DFT code, with a search for lower electronic states (4 atoms): 11 s on 8 vCPUs (AMD EPYC).", "HSE06-D3(BJ) single point of a molecule in the DFT code, with a search for lower electronic states (4 atoms): 21 s on 8 vCPUs (AMD EPYC).", "ωB97M-V single point of a molecule in the DFT code, with a search for lower electronic states (4 atoms): 61 s on 8 vCPUs (AMD EPYC).", "rev-vdW-DF2 single point, with a search for lower electronic states, 3 runs (80 to 84 atoms): 31 to 58 s each on 16 vCPUs (AMD EPYC, Intel Xeon).", "RPBE single point, with a search for lower electronic states, 3 runs (80 to 84 atoms): 22 to 36 s each on 16 vCPUs (AMD EPYC).", "HSE06-D3(BJ) single point, with a search for lower electronic states, 3 runs (80 to 84 atoms): 13 to 14 s each on one H200.", "ωB97M-V single point, with a search for lower electronic states, 3 runs (80 to 84 atoms): 32 to 39 s each on one H200.", "r²SCAN+rVV10 force constants by finite differences in the DFT code, 7 runs (80 to 84 atoms): 216 to 1,152 s each on 16 vCPUs (AMD EPYC, Intel Xeon).", "r²SCAN+rVV10 force constants by finite differences in the DFT code (4 atoms): 80 s on 8 vCPUs (AMD EPYC).", "rev-vdW-DF2 single points on 3 structures in the DFT code, with a search for lower electronic states (84 atoms): 105 s on 16 vCPUs (AMD EPYC).", "RPBE single points on 3 structures in the DFT code, with a search for lower electronic states (84 atoms): 209 s on 16 vCPUs (Intel Xeon).", "HSE06-D3(BJ) single points on 3 structures in the DFT code, with a search for lower electronic states (84 atoms): 45 s on one H200.", "single points of a molecule or a capped cluster in HSE06-D3(BJ), ωB97M-V, r²SCAN+rVV10, in a triple-zeta basis, in the DFT code, 5 runs (4 to 29 atoms): 7 to 60 s each on 8 vCPUs (AMD EPYC).", "CCSD(T) of a molecule or a capped cluster in a triple-zeta basis, with MP2 in a quadruple-zeta one, in the DFT code, 4 runs (25 to 29 atoms): 78 to 250 s each on 32 vCPUs (AMD EPYC, Intel Xeon).", "CCSD(T) of a molecule or a capped cluster in a triple-zeta basis, with MP2 in a quadruple-zeta one, in the DFT code (4 atoms): 7 s on 8 vCPUs (AMD EPYC).", "search for open lines to the bond with the learned potential PET-MAD and D3(BJ) (84 atoms): 742 s on 16 vCPUs (AMD EPYC).", "r²SCAN+rVV10 search for a direct attack in the DFT code, with the learned potential PET-MAD choosing the steps (84 atoms): 343 s on 16 vCPUs (AMD EPYC).", "search for an intact product with the learned potential PET-MAD and D3(BJ) (84 atoms): 455 s on 16 vCPUs (AMD EPYC)."]}